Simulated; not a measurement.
{"material": "amorphous Al₆₆Zr₃₄ oxide", "nominal_atomic_percent": {"Al": 24.72, "O": 62.55, "Zr": 12.73}, "how_its_cells_were_made": "The learned potential PET-MAD-S 1.6 cooled 6 melts of about 98 atoms (starting temperature 3300 to 4100 K) at 72 to 89 K/ps, with its pressure corrected to DFT's, to 45% of their starting temperature, and then to 300 K in a few ps. VASP, in r²SCAN+rVV10 without spin, then relaxed each glass's atoms and volume at 0 K. Springs kept the hot anions from pairing. So fast a quench leaves more disorder than a real glass has, and the composition may really crystallise or unmix.", "cells": 6, "density": {"method": "The volume that VASP's r²SCAN+rVV10 gave after the learned potential's quench.", "known_error": "It was 4% from the measured density (root mean square) in 45 oxide glasses and dense films.", "g_per_cm3": 4.1}, "thermal_conductivity": {"method": "Calculated by the harmonic theory of Allen and Feldman, in r²SCAN+rVV10 without spin, by our plane-wave PAW DFT code. That relaxed each cell's atoms again at its volume, to 0.003 eV/Å, and found its force constants by perturbation theory, at 500 eV and Γ. They were interpolated to 4×4×4 wavevectors, with the long-ranged forces of the Born charges. A mode's diffusivity sums its couplings to the others by the heat flux, and we gave that sum's delta function a Gaussian's standard deviation of 1.4 to 1.5 meV, which is four spacings of the lower half of the modes. The modes have Bose–Einstein statistics, and the structure is frozen at every temperature. Anharmonicity, the long free paths of sound waves, any electrons' heat and a film's interfaces are left out.", "known_error": "It usually reads low, and it failed its check on films. For about 55 bulk oxide glasses at room temperature, it gave a median 0.8 of the measured value, and 0.65 to 1.1 for eight in ten. About a quarter of those were measured as diffusivities, which we multiplied by our own heat capacities. For 19 oxide and nitride films the median was 0.8 too, but that range was 0.5 to 1.6, and it predicted the changes between one laboratory's films no better than assuming none. In–Zn and In–Ga–Zn oxides read 0.45 to 0.75, and no oxide of Hf or Zr could be checked. Other temperatures are nearly unchecked, and the cold values can be much lower still, as Si₃N₄'s was at 100 K.", "numerical_tests": "In tests on three to fourteen oxide cells each, other k-points, a higher cutoff or HSE06 moved the value at 300 K by under 2%. Twice the atoms moved Al₂O₃'s by 2%, and SiO₂'s by −1 ± 8%. VASP's force constants, with our own sum, agreed within 3% in two cells.", "at_300_k_w_per_m_k": 1.15, "its_standard_error_over_the_cells": 0.03, "by_cell_at_300_k_w_per_m_k": {"1": 1.14, "2": 1.18, "3": 1.13, "4": 1.11, "5": 1.26, "6": 1.07}, "thermal_diffusivity_at_300_k_mm2_per_s": 0.464, "by_temperature_w_per_m_k": {"100 K": 0.464, "150 K": 0.711, "200 K": 0.902, "250 K": 1.04, "300 K": 1.15, "400 K": 1.28, "500 K": 1.36, "600 K": 1.4}}, "minimum_thermal_conductivity": {"method": "Cahill and Pohl's formula, for comparison, with the speeds of sound from Voigt's averages of VASP's r²SCAN+rVV10 elastic constants. For those a learned potential proposed how the ions follow a strain.", "known_error": "For about 75 oxides and nitrides, the value at 300 K was a median 1.0 times the measured one, and 0.7 to 1.6 for eight in ten. Such cells' Young's moduli average about a fifth under the measured ones, so the speeds are probably a tenth low.", "longitudinal_and_transverse_speeds_km_per_s": [6.83, 3.65], "at_300_k_w_per_m_k": 1.3, "at_high_temperature_w_per_m_k": 1.5}, "thermodynamics": {"method": "Our harmonic sums over the same r²SCAN+rVV10 modes of our DFT code, at constant volume.", "known_error": "They weren't checked against measurements. They leave out anharmonicity, expansion, the glass transition and the configurational entropy.", "heat_capacity_j_per_g_k": {"100 K": 0.192, "150 K": 0.326, "200 K": 0.441, "250 K": 0.533, "300 K": 0.603, "400 K": 0.698, "500 K": 0.754, "600 K": 0.788}, "vibrational_entropy_at_300_k_j_per_k_and_mole_of_atoms": 15.0, "zero_point_energy_mev_per_atom": 82.8}, "vibrations": {"method": "Our sums over the same harmonic r²SCAN+rVV10 modes and Allen–Feldman diffusivities of our DFT code, with the cells pooled. A participation ratio is 1 where all atoms share a mode's energy equally.", "known_error": "They weren't checked against measurements. In four cells of various glasses, VASP's wavenumbers agreed within about 5 cm⁻¹ (root mean square). So small a cell describes the lowest band poorly, and overstates a localised mode's participation ratio.", "columns": ["per cent of the modes", "their mean diffusivity in mm²/s", "per cent of the conductivity at 300 K", "their mean participation ratio at Γ", "per cent of the infrared intensity at Γ, by the Born charges of every cell"], "by_wavenumber_per_cm": {"0 to 100": [3.6, 0.961, 10.8, 0.22, 0.5], "100 to 200": [12.8, 0.585, 22.4, 0.34, 3.2], "200 to 300": [15.5, 0.491, 21.3, 0.45, 8.1], "300 to 400": [14.9, 0.436, 16.2, 0.48, 15.9], "400 to 500": [14.0, 0.396, 12.1, 0.44, 19.0], "500 to 600": [12.6, 0.366, 8.5, 0.39, 17.9], "600 to 700": [10.0, 0.293, 4.4, 0.34, 14.2], "700 to 800": [7.9, 0.265, 2.5, 0.25, 10.0], "800 to 900": [6.3, 0.249, 1.5, 0.18, 8.5], "900 to 1000": [2.4, 0.198, 0.3, 0.08, 2.5], "1000 to 1100": [0.1, 0.036, 0.0, 0.03, 0.1]}}, "dielectric_response": {"method": "Perturbation theory in r²SCAN+rVV10 by our DFT code, on a shifted 2×2×2 mesh, with the ions' part from the harmonic modes at Γ. One soft mode can dominate that part in a cell, so these are medians over every cell.", "known_error": "These weren't themselves checked against measurements. In 356 oxide cells both constants were a median 2% above those of a method in VASP, whose static constant erred by about 25% against measured oxides. That one was 1.6 to 1.8 times too high for five of nine films with much La or Zr, and only 0.4 to 0.6 of the four highest measured constants, those of Nb₂O₅, SrTa₂O₆, LaLuO₃ and a bismuth borate.", "electronic_dielectric_constant": 3.5, "static_dielectric_constant": 12.9, "mean_born_charges_e": {"Al": 2.9, "O": -2.1, "Zr": 4.71}}, "run_times": ["r²SCAN+rVV10 relaxation, perturbation theory with a field and Allen–Feldman sums in our DFT code, 6 runs (96 to 104 atoms): 321 to 440 s each on 16 vCPUs (AMD EPYC)."]}